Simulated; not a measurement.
{"formula": "MgSn2O3", "space_group": "Pnma", "property": "Seebeck coefficient against doping and temperature", "of": {"carriers": "holes"}, "method": {"name": "Boltzmann equation at a constant relaxation time, on r²SCAN's bands with spin–orbit coupling", "program": "The DFT code and BoltzTraP2 26.3.1", "known_error": "In our only tests with gaps over 1 eV in r²SCAN, on three oxides and TiCoSb, whose gaps reach 2.2 eV, it fell short of all 14 measured coefficients, typically by a third. Our checks add no k-points between the lines that a note describes, so a value can occasionally be off by several times what they show, above all where many bands cross near an edge, as in a supercell."}, "notes": ["Each mass is that of one parabolic band with as many holes and the same conductivity or Seebeck coefficient.", "The values without an axis are for grains of all orientations side by side.", "While one sign of carrier conducts, the coefficient depends on how the relaxation time changes with energy, and not on its length. The second set of values has scattering in proportion to the density of states, which in doped crystals missed measurements by more, nearly always falling short, and sometimes had the wrong sign.", "The highest power factor is sought among the dopings of 10¹⁷ to 10²¹ per cm³ that give the coefficient the carriers' own sign, and leave the Fermi level within 0.5 eV of the gap.", "Doping only moves the Fermi level in the static crystal's bands, which is crude at 10²¹ per cm³. Phonon drag and polarons are left out, and whether the crystal can be so doped or so heated isn't calculated.", "The remaining notes are on the crystal's structure and ground state.", "The gap in r²SCAN is typically 20 to 30% too narrow, by our tests."], "values": {"net_doping_per_cm3": [1e+18, 1e+19, 1e+20, 1e+21], "seebeck_coefficient_microvolt_per_K": {"300 K": [500, 303, 120, 24], "600 K": [577, 380, 188, 49], "900 K": [621, 426, 232, 73]}, "seebeck_coefficient_with_scattering_by_density_of_states_microvolt_per_K": {"300 K": [475, 278, 97, 3], "600 K": [545, 348, 156, 13], "900 K": [581, 387, 192, 26]}, "seebeck_coefficient_by_axis_microvolt_per_K": {"a": {"300 K": [501, 304, 121, 26], "600 K": [579, 381, 189, 53], "900 K": [624, 428, 234, 76]}, "b": {"300 K": [541, 343, 150, null], "600 K": [619, 421, 225, null], "900 K": [661, 471, 274, 113]}, "c": {"300 K": [496, 299, 115, null], "600 K": [570, 373, 181, null], "900 K": [612, 416, 222, null]}}, "conductivity_over_relaxation_time_1e18_per_ohm_m_s": {"300 K": [0.043, 0.43, 4.1, null], "600 K": [0.041, 0.4, 4.0, 31], "900 K": [0.038, 0.38, 3.7, 30]}, "conductivity_over_relaxation_time_by_axis_1e18_per_ohm_m_s": {"a": {"300 K": [0.033, 0.32, 3.2, 26], "600 K": [0.031, 0.31, 3.1, 25], "900 K": [0.03, 0.3, 2.9, 24]}, "b": {"300 K": [0.0089, 0.091, 1.1, null], "600 K": [0.012, 0.12, 1.3, null], "900 K": [0.014, 0.14, 1.4, 17]}, "c": {"300 K": [0.086, 0.86, 8.2, null], "600 K": [0.079, 0.78, 7.5, null], "900 K": [0.072, 0.71, 6.9, null]}}, "undoped_seebeck_coefficient_microvolt_per_K": {"600 K": -278, "900 K": -167}, "undoped_seebeck_coefficient_with_scattering_by_density_of_states_microvolt_per_K": {"600 K": -547, "900 K": -276}, "undoped_seebeck_coefficient_by_axis_microvolt_per_K": {"a": {"600 K": -132, "900 K": -80}, "b": {"600 K": -798, "900 K": -533}, "c": {"600 K": -145, "900 K": null}}, "undoped_conductivity_over_relaxation_time_1e18_per_ohm_m_s": {"600 K": 3.2e-05, "900 K": 0.0033}, "undoped_conductivity_over_relaxation_time_by_axis_1e18_per_ohm_m_s": {"a": {"600 K": 2.1e-05, "900 K": 0.0022}, "b": {"600 K": 2e-05, "900 K": 0.0022}, "c": {"600 K": 5.4e-05, "900 K": 0.0053}}, "undoped_carriers_of_each_sign_per_cm3": {"600 K": 300000000000000.0, "900 K": 3.5e+16}, "fermi_level_below_the_valence_band_top_eV": {"300 K": [-0.09, -0.03, 0.06, 0.34], "600 K": [-0.23, -0.11, 0.03, 0.33], "900 K": [-0.39, -0.21, -0.01, 0.32]}, "conductivity_mass_in_electron_masses": {"300 K": [0.66, 0.66, 0.68, null], "600 K": [0.7, 0.7, 0.71, 0.9], "900 K": [0.74, 0.74, 0.76, 0.95]}, "seebeck_mass_in_electron_masses": {"300 K": [1.1, 1.0, 0.97, 0.78], "600 K": [0.96, 0.96, 0.93, 0.82], "900 K": [0.92, 0.92, 0.9, 0.84]}, "highest_power_factor_over_relaxation_time_1e10_W_per_m_K2_s": {"300 K": null, "600 K": 14, "900 K": 23}, "doping_at_that_power_factor_per_cm3": {"300 K": null, "600 K": 2e+20, "900 K": 3e+20}, "seebeck_coefficient_at_that_power_factor_microvolt_per_K": {"300 K": null, "600 K": 155, "900 K": 157}, "gap_of_these_bands_eV": 1.27}, "structure": {"cell": {"a": 6.298, "b": 3.62, "c": 16.485}, "sites": [["Mg", "4c", 0.2205, 0.25, 0.1681], ["Sn", "4c", 0.2677, 0.25, 0.5037], ["Sn", "4c", 0.3571, 0.25, 0.8326], ["O", "4c", 0.0409, 0.25, 0.2675], ["O", "4c", 0.088, 0.25, 0.0513], ["O", "4c", 0.1771, 0.25, 0.6346]], "relaxed_in": "r²SCAN", "starting_structure": "a calculated one from the Open Quantum Materials Database"}, "ground_state": {"method": "r²SCAN", "program": "dft", "energy_above_hull_meV_per_atom": 101, "magnetic_order": "none"}, "notes_on_the_results": {"notes": ["The bands have a gap of 1.27 eV, against a gap of 1.28 eV without spin–orbit coupling.", "The sums count the calculated bands' states within 1.2 eV of the band edges, with BoltzTraP2's limit on the Fermi function's argument (fd._FD_XMAX) set to 60. For the second set, our script finds the mean squared velocity at each energy in bins of 0.005 meV, on up to eight randomly shifted k-meshes.", "BoltzTraP2 interpolated the bands from 810 k-points that symmetry leaves distinct, and misses further points near the edges by about 3 meV. The crystal's lattice planes lie up to 16.5 Å apart, so each k-point near a band edge was put on a line of 16 across the zone, at right angles to those planes. As a check, the sums were repeated with lines of half as many, and with a Fourier series that is smoother from one line to the next, each time with other random shifts. That changes the given tables of Seebeck coefficients and conductivities by 5% or less, with a coefficient's size taken as at least 86 μV/K and at most 500. Any that it changes by over 5%, or doesn't give, is null, as is an axis's coefficient wherever its conductivity is. So is any mass or power factor that rests on one, or itself changes by over 10%, or whose best doping isn't settled.", "The undoped values hang on the gap, and the coefficient above all on the assumption that electrons and holes have the same relaxation time. At 600 and 900 K they hold only for a perfect crystal, since a real one's defects can outnumber so few carriers. At 300 K so few carriers cross the gap that they aren't given."]}, "run_times": {"this_property": ["r²SCAN+SOC single point with band energies, 3 runs (24 atoms, 30 k-points): from 18 s (bands at 27 k-points) to 93 s (bands at 134 k-points) on 16 vCPUs (AMD EPYC), summing to 3.0 min.", "r²SCAN+SOC single point with band energies, 4 runs (24 atoms, 30 k-points): from 3.2 min (bands at 146 k-points) to 12 min (bands at 147 k-points) on 16 vCPUs (Intel Xeon), summing to 21 min.", "BoltzTraP2, band interpolation and Boltzmann transport, 3 runs (24 atoms, 8 bands): from 9 s (422 irreducible k-points) to 24 s (810 irreducible k-points) on 4 vCPUs (AMD EPYC), summing to 55 s.", "Together these used 6.6 vCPU-hours."]}}